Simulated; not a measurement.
{"formula": "CrUSe4", "space_group": "P2/m", "property": "refractive index and optical absorption", "method": {"name": "r²SCAN+rVV10 by independent particles, moved to HSE06's gap, without excitons, local fields, phonons or spin–orbit coupling", "program": "dft", "known_error": "We have no test on magnets, and in our tests on 54 other crystals with direct gaps over 1.2 eV, it missed the refractive index measured below the gap by 3% on average."}, "notes": ["Spin–orbit coupling, which is left out, splits a partly filled f shell, and may change the gap and this spectrum markedly.", "HSE06 can open a false gap in a magnetic chalcogenide, pnictide or intermetallic compound of V, Cr, Fe, Co or Ni that is really a metal, or make a real gap far too wide: in one of our tests three times the measured one.", "The onsets share the error of HSE06's gap. We have no test on such magnets, and in our tests on four magnetic dioxides of actinides HSE06 missed the measured gap by 0.3 eV on average.", "The remaining notes are on the crystal's structure and ground state.", "A partly filled 5f shell has several states in r²SCAN, and a calculation can end in one that is up to 0.1 eV per atom above the lowest, with another gap and another ranking of the magnetic orders.", "The ground state's moments on uranium are the spins alone, without the orbital moments that spin–orbit coupling brings. The real moments on uranium, and their order, may be quite different, or they may vanish.", "r²SCAN puts the filled 5f levels of uranium too high and the empty ones too low, so the real gap may be much wider than r²SCAN's.", "With spin–orbit coupling a gap in r²SCAN+rVV10 is usually too narrow, so it needn't be nearer the real one than the gap without.", "r²SCAN+rVV10 can choose the wrong magnetic order, or give one to a crystal that really has none."], "caution": "The crystal's structure or ground state is in some doubt; see the notes after the results.", "structure": {"cell": {"a": 6.404, "b": 3.907, "c": 6.531, "beta": 107.46}, "sites": [["Cr", "1a", 0, 0, 0], ["U", "1e", 0.5, 0.5, 0], ["Se", "2m", 0.2379, 0, 0.7494], ["Se", "2n", 0.2138, 0.5, 0.2328]], "relaxed_in": "r²SCAN+rVV10", "starting_structure": "a calculated one from the Alexandria database"}, "values": {"refractive_index_at_long_wavelengths": 2.98, "electronic_permittivity": 8.9, "refractive_index_at_589_nm": 3.63, "refractive_index_at_589_nm_by_polarisation": {"nearly perpendicular to the ab plane": 3.03, "at 5° from a": 3.77, "along b": 4.04}, "birefringence_at_long_wavelengths": 0.535, "birefringence_at_589_nm": 1.013, "abbe_number": null, "onset_of_direct_absorption_at_1_per_μm_eV": 1.81, "onset_above_band_gap_eV": 0.49, "onset_of_direct_absorption_at_10_per_μm_eV": 2.05, "direct_absorption_at_589_nm_per_μm": 13, "efficiency_of_an_ideal_solar_cell_0.5_μm_thick_by_direct_absorption_percent": 19.6}, "ground_state": {"method": "r²SCAN+rVV10", "program": "dft", "energy_above_hull_meV_per_atom": 56, "magnetic_order": "antiferromagnetic"}, "notes_on_the_results": {"notes": ["Every transition is moved up by 0.67 eV, which makes the least direct gap 1.47 eV, as in HSE06. The band gap in HSE06 is 1.32 eV, and without phonons nothing is absorbed between the two.", "The transition across r²SCAN+rVV10's least direct gap is forbidden or nearly so: its Kane energy 2|p|²/m is under 0.01 eV. The first transition at that point whose mean Kane energy is 1 eV or more lies 2.60 eV higher.", "Direct absorption that is under 1 per μm, but can still matter in a thick piece, begins at the least direct gap of 1.47 eV.", "Some polarisation reaches 1 per μm at 1.78 eV, and at 1.92 eV all of them do, a spread of 0.14 eV. The first polarisation lies at 8° from a and the last nearly perpendicular to the ab plane, 89° apart.", "Up to 8 eV, the mean ε₂, smoothed by 0.1 eV, has a peak of 12 at 3.5 eV.", "Light of 589 nm lies above the direct gap, so the index there is the real part of a complex one, which we haven't tested and which can change fast with the wavelength. The mean index doesn't rise from 656 nm to 486, where it is 3.65 and 3.64, so it has no Abbe number.", "Sunlight (AM1.5G) offers 35.5 mA/cm² above the band gap of 1.32 eV, of which a film 500 nm thick on a mirror, with no reflection at its front, absorbs 21.1 by direct transitions. With only the radiative loss of a perfect absorber with that gap, a film's efficiency would be 19.6%.", "In a magnet one shift for all transitions is crude, and those within an ion's own shell, which colour many such crystals, are missing. Local fields would lower the index and the absorption most for light polarised perpendicular to its layers. In our tests on four layered semiconductors, that index less the one within the layers was 0.2 to 0.6 too high, so a large birefringence may be half the real one, and a small one many times too small or of the wrong sign. With uranium, spin–orbit coupling could lower the edge by anything from almost nothing to about 1.2 eV, and no value from this spectrum is corrected for that. If p, d or f levels of uranium form a band edge, spin–orbit coupling mixes them, which can brighten a weak or forbidden transition, though not one that parity forbids, and can shrink the spread between polarisations. r²SCAN+rVV10 misplaces the f levels of uranium, so the transitions from or to them are unreliable.", "The remaining notes are on the crystal's structure and ground state.", "Another structure of this formula, one from Alexandria in space group P2/m too but with its atoms arranged differently, lies 5 meV per atom below the crystal."]}, "run_times": {"this_property": ["HSE06 single point with band energies, 2 runs (12 atoms, 30 k-points, bands at 8 k-points, spin-polarised): 10 to 11 min each on 16 vCPUs (Intel Xeon).", "PBEsol+U single point, 6 runs (12 atoms, 8 k-points, spin-polarised): 17 to 27 s each on 4 vCPUs (Intel Xeon), summing to 2.2 min.", "PBEsol+U search for the lowest filling of the orbitals (12 atoms, 8 k-points, spin-polarised, light settings): 2.4 min on 4 vCPUs (Intel Xeon).", "r²SCAN+rVV10 single point with independent-particle optics, 2 runs (12 atoms, 120 k-points, spin-polarised): 36 s (1 k-point for the optics, 53 empty bands) and 9.7 min (91 empty bands, k·p interpolation between the k-points) on 16 vCPUs (Intel Xeon).", "Together these used 8.7 vCPU-hours."]}}